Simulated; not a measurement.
{"formula": "SrCo6As4", "space_group": "P-6m2", "property": "Bader charges", "method": {"name": "r²SCAN, with Bader's analysis of the density", "program": "our DFT code", "known_error": "In our tests on over 100 crystals, our DFT code's and VASP's mean charges of an element differed by 0.01 e in the median, and by about 0.3 e at most, in perchlorates, where our DFT code's match a calculation with all the electrons."}, "notes": ["Sites are numbered by element in the order of the structure's list, and are given only where an element's atoms differ by 0.05 e or more.", "A Bader charge is not an oxidation state: in a salt it's usually smaller, and in an alloy it also counts how the atoms share the space.", "Our own script averages the atoms' charges, and gives any maximum of the density on a bond between two like atoms of a non-metal or metalloid to those atoms.", "Electrons between the atoms, as in an electride, count as an atom's unless the density has a maximum there.", "The remaining notes are on the crystal's structure and ground state.", "r²SCAN puts the magnetic metals Cr, Fe and Co too low in energy beside many of their compounds, so one that has been made can seem unstable, most of all where that element is among its competing phases.", "r²SCAN can give a metal moments that are too large, or that the real one lacks, and can choose the wrong order."], "values": {"mean_charges_e": {"Sr": 1.28, "Co": 0.17, "As": -0.57}, "charges_of_unlike_sites_e": {"Co1": 0.23, "Co2": 0.1, "As1": -0.52, "As2": -0.59}, "mean_basin_volumes_Å3": {"Sr": 15.2, "Co": 11.6, "As": 17.0}}, "structure": {"cell": {"a": 6.846, "c": 3.767}, "sites": [["Sr", "1a", 0, 0, 0], ["Co", "3j", 0.5392, 0.4608, 0], ["Co", "3k", 0.2092, 0.7908, 0.5], ["As", "1c", "1/3", "2/3", 0], ["As", "3k", 0.8115, 0.1885, 0.5]], "relaxed_in": "r²SCAN", "starting_structure": "a calculated one from the Open Quantum Materials Database"}, "ground_state": {"method": "r²SCAN", "program": "our DFT code", "energy_above_hull_meV_per_atom": 131, "magnetic_order": "antiferromagnetic"}, "run_times": {"this_property": ["Our DFT code, r²SCAN single point with Bader charges (22 atoms, 416 k-points, spin-polarised): 3.9 min on 16 vCPUs (Intel Xeon)."]}}